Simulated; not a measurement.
{"formula": "Pd3Au", "space_group": "I4/mmm", "property": "electric field gradients and quadrupole couplings", "method": {"name": "r²SCAN", "program": "our DFT code", "known_error": "These runs use our DFT code's usual PAW data, as the ground state did."}, "notes": ["The gradients are for atoms at rest. Vzz is the tensor's principal value of largest size. A coupling is the size of eQVzz/h, for the isotope's tabulated quadrupole moment Q (Stone, IAEA, INDC(NDS)-0833, 2021). A site's number counts its element's sites in the structure's order.", "Spin–orbit coupling is left out, which can move the gradients at and beside Au. In our tests it moved some heavy elements' by next to nothing, and Bi's in Bi₂Se₃ by over half.", "The gradients are those of the magnetic state, whose order, uneven filling of the orbitals or slight distortion can give a site a gradient or an asymmetry that the structure's symmetry forbids. Where it makes a site's atoms differ, the largest is given. An NQR line leaves out the hyperfine field of that order, which would split it."], "caution": "Some of these results are doubtful; see the notes after them.", "values": {"sites": {"Pd1": {"Vzz_1e21_V_per_m2": 2.6, "asymmetry": 0.0, "isotope": "105Pd", "quadrupole_coupling_size_MHz": 41.6, "highest_NQR_line_MHz": 12.5}, "Pd2": {"Vzz_1e21_V_per_m2": -1.26, "asymmetry": 0.0, "isotope": "105Pd", "quadrupole_coupling_size_MHz": 20.1, "highest_NQR_line_MHz": 6.04}, "Au": {"Vzz_1e21_V_per_m2": 1.3, "asymmetry": 0.0, "Vzz_axis": "along c", "isotope": "197Au", "quadrupole_coupling_size_MHz": 17.1, "highest_NQR_line_MHz": 8.57}}}, "structure": {"cell": {"a": 3.964, "c": 7.928}, "sites": [["Pd", "2a", 0, 0, 0], ["Pd", "4d", 0, 0.5, 0.25], ["Au", "2b", 0, 0, 0.5]], "relaxed_in": "r²SCAN", "starting_structure": "a calculated one from the Alexandria database"}, "ground_state": {"method": "r²SCAN", "program": "our DFT code", "energy_above_hull_meV_per_atom": 0, "magnetic_order": "ferromagnetic"}, "notes_on_the_results": {"notes": ["By Löwdin's projections in our DFT code, Au's d orbitals hold 9.71 electrons, and dxy + dx²−y² − (dxz + dyz)/2 − dz² is +0.01, with z along the axis of Vzz. These counts move charge from anions to cations, so they compare only between sites with like neighbours, and to about 0.03 electron. A positive imbalance makes Vzz more positive, but uneven p orbitals, which aren't counted, often outweigh it.", "The gradient at Pd1 and Pd2 is what is left of large parts that cancel. In our repeats of gradients over 0.3 × 10²¹ V/m² that passed our other checks, our DFT code's and VASP's sizes differed by over a quarter at 3 of 36 sites of Pd.", "The gradient at Au is less sure than the known error says. Those of linear gold(I) were 11 to 38% too small, and those of square-planar gold(III) up to 1.9 mm/s off, most of all where the measured one is near zero.", "At Pd1 and Pd2, a coarser mesh of k-points may change the gradient by up to a quarter, or by 0.04 × 10²¹ V/m² where it is small.", "The remaining notes are on the crystal's structure and ground state.", "DFT often gives a metal weak moments that the real one lacks, so this one's may not be real.", "Spin–orbit coupling takes the ground state's largest spin moment from 0.24 to 0.15 μB."]}, "run_times": {"this_property": ["Our DFT code, r²SCAN single point with electric field gradients (4 atoms, 16,000 k-points, spin-polarised): 90 s on 16 vCPUs (Intel Xeon).", "Our DFT code, r²SCAN single point with electric field gradients on a coarser k-mesh as a check (4 atoms, 6,615 k-points, spin-polarised): 3.3 min on 4 vCPUs (Intel Xeon).", "Our DFT code, r²SCAN single point (4 atoms, 3,456 k-points, spin-polarised): 59 s on 4 vCPUs (AMD EPYC).", "Together these used 41 vCPU-minutes."]}}